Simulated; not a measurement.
{"formula": "Ba4Zr3O10", "space_group": "I4/mmm", "property": "point defect", "of": {"defect": "interstitial H"}, "method": {"name": "DD-RSH-CAM supercell at one k-point, with the atoms held where r²SCAN left them after a search in PBEsol, and corrected for its size", "program": "VASP 6.6.1, with our DFT code for the band gap and the permittivities, and pydefect 0.10.1 for the correction", "known_error": "Hydrogen's levels were 0.13 eV from measured ones on average in eight semiconductors, though in wide gaps it came out deep where a shallow state is also seen."}, "notes": ["Charges from +1 to −1 were calculated, in a supercell of 85 atoms whose images lie 9.4 Å apart. There, at one mean-value k-point, away from Γ, VASP relaxed eleven defect structures with PBEsol, and then, with r²SCAN, the best at each charge that the defect held. A relaxation stops, often at its first step in the second functional, once it is predicted to gain under 4 meV more in the first or 8 meV in the second, and that gain is counted. One that runs out of steps may have up to 50 meV left. The size correction (after Kumagai and Oba) uses a static permittivity of 28 to 47 by axis.", "VASP then ran DD-RSH-CAM on four of the defect's structures and on the perfect cell, with the atoms held. Those are the states that were stable in r²SCAN or might become so, and the hybrid hasn't tested any other charge. The valence-band top is the perfect cell's highest level, moved by r²SCAN's step from its k-point to the true top, and the gap of 5.9 eV is DD-RSH-CAM's by our DFT code. DD-RSH-CAM's share of exact exchange falls from 100% at short range to 23% at long range, which is the inverse of the crystal's electronic permittivity, and is half way between at 0.3 Å. Where a band edge is made of d levels whose shell isn't full, DD-RSH-CAM's gap can be far too wide: by 1 to 3 eV in the monoxides from MnO to NiO (Liu et al., 2020, J. Phys.: Condens. Matter 32, 015502). In our tests it is 0.7 eV too wide in TiO₂, whose shell is empty, and in LiCoO₂, whose cobalt has no moment, it is 6.5 eV where HSE06 gives 4.2.", "Only its likeliest places were calculated, so a lower one may have been missed. Only the nearest neighbours are listed, so longer bonds may be left out.", "The remaining notes are on the crystal's structure and ground state.", "The gap in r²SCAN is typically 20 to 30% too narrow, by our tests."], "values": {"host_band_gap_eV": 5.9, "stable_charges": [1, -1], "transition_levels": [{"charges": "+1/-1", "above_valence_band_eV": 4.2, "below_conduction_band_eV": 1.7}]}, "structure": {"cell": {"a": 4.204, "c": 30.258}, "sites": [["Ba", "4e", 0, 0, 0.2963], ["Ba", "4e", 0, 0, 0.4311], ["Zr", "2a", 0, 0, 0], ["Zr", "4e", 0, 0, 0.1399], ["O", "4c", 0, 0.5, 0], ["O", "4e", 0, 0, 0.0695], ["O", "4e", 0, 0, 0.2089], ["O", "8g", 0, 0.5, 0.139]], "relaxed_in": "r²SCAN", "starting_structure": "a calculated one from the Alexandria database"}, "ground_state": {"method": "r²SCAN", "program": "our DFT code", "energy_above_hull_meV_per_atom": 0, "magnetic_order": "none"}, "notes_on_the_results": {"notes": ["As the Fermi level rises through the gap, the defect's charge goes from +1 to −1. (+1/−1) lies 4.20 eV above the valence-band top and 1.70 eV below the conduction-band bottom. It takes more than one electron at once (negative U), and there the charge 0 lies 1.13 eV higher.", "Counting from the valence-band top, the study from r²SCAN's energies, in HSE06's gap of 4.7 eV, has (+1/−1) at 3.27 eV. That puts (+1/−1) 1.42 eV below HSE06's conduction-band bottom.", "At a charge of +1, it has 1 O at 0.97 Å. At a charge of −1, it has 4 Ba at 2.48 Å and 4 O at 2.74 Å."]}, "run_times": {"this_property": ["Our DFT code, r²SCAN DFPT permittivity and Born charges with their ground state (17 atoms, 49 k-points, further k-points of its own for the field's response): 11 s on 16 vCPUs (AMD EPYC).", "Our DFT code, RPA@r²SCAN dielectric matrix at one q-point with its ground state (17 atoms, 9 k-points, 1,116 empty bands, 150 eV screening cutoff): 40 s on 16 vCPUs (Intel Xeon).", "Our DFT code, DD-RSH-CAM single point (17 atoms, 25 k-points): 32 s on 16 vCPUs (Intel Xeon).", "Our DFT code, DD-RSH-CAM's screened stand-in single point with band energies (17 atoms, 25 k-points, bands at 3 k-points): 1.7 min on 16 vCPUs (Intel Xeon).", "Our DFT code, r²SCAN single point (17 atoms, 49 k-points): 16 s on 4 vCPUs (Intel Xeon Platinum 8124M).", "Our DFT code, HSE06 single point with band energies (17 atoms, 25 k-points, bands at 3 k-points): 31 s on 16 vCPUs (AMD EPYC).", "Our DFT code, r²SCAN single point with band energies (17 atoms, 81 k-points, bands at 4 k-points): 5 s on 16 vCPUs (AMD EPYC).", "Our DFT code, r²SCAN DFPT Γ-point phonons, permittivity and Born charges with their ground state (17 atoms, 49 k-points, further k-points of its own for the field's response): 30 s on 16 vCPUs (AMD EPYC).", "pydefect, finite-size charge corrections, 19 runs: 2 to 4 s each on 4 vCPUs (AMD EPYC), summing to 54 s.", "Its runs, timed or not, include those on the perfect crystal, and the semilocal search for the defect's structures."]}}